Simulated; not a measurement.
{"formula": "Zn3TeO6", "space_group": "R-3", "property": "effective masses", "method": {"name": "r²SCAN without spin–orbit coupling or phonons, as the bare bands' conductivity masses, averaged over each edge's carriers at 300 K", "program": "The DFT code and BoltzTraP2 26.3.1", "known_error": "In our tests against HSE06 with spin–orbit coupling, r²SCAN's mean masses were 8% off for the electrons of 12 semiconductors and 13% off for the holes of nine, which were mostly too light."}, "notes": ["A carrier's mass is the harmonic mean over directions.", "The distance to the next band is the least at one k-point, among the states within 0.1 eV of the edge.", "Coordinates of k are in the reciprocal axes of the conventional cell.", "The remaining notes are on the crystal's structure and ground state.", "The gap of an oxide of Zn, Cd, In or tetravalent Sn in r²SCAN is often half the real one."], "caution": "The crystal's structure or ground state is in some doubt; see the notes after the results.", "values": {"electron_mass_mₑ": 0.28, "electron_masses_by_direction_mₑ": {"in the ab plane": 0.28, "along c": 0.29}, "electron_density_of_states_mass_mₑ": 0.28, "effective_density_of_conduction_states_at_300_K_per_cm3": 3.7e+18, "conduction_bottom_at": "Γ", "distance_to_the_next_conduction_band_eV": 2.58, "hole_mass_mₑ": 2.7, "hole_masses_by_direction_mₑ": {"in the ab plane": 2.9, "along c": 2.3}, "hole_density_of_states_mass_mₑ": 7.6, "effective_density_of_valence_states_at_300_K_per_cm3": 5.3e+20, "valence_top_at": "zone-boundary point k = (0, 0.5, 1)", "distance_to_the_next_valence_band_eV": 0.06}, "structure": {"cell": {"a": 8.585, "c": 10.537}, "sites": [["Zn", "18f", 0.0383, 0.26, 0.2168], ["Te", "3a", 0, 0, 0], ["Te", "3b", 0, 0, 0.5], ["O", "18f", 0.0238, 0.1862, 0.8853], ["O", "18f", 0.0334, 0.2029, 0.4013]], "relaxed_in": "r²SCAN", "starting_structure": "a calculated one from the Alexandria database"}, "ground_state": {"method": "r²SCAN", "program": "dft", "energy_above_hull_meV_per_atom": 30, "magnetic_order": "none"}, "notes_on_the_results": {"notes": ["The remaining notes are on the crystal's structure and ground state.", "The crystal lies 30 meV per atom above another structure of this formula, one built by analogy with a form of Zn₂CoTeO₆, in space group C2/c.", "Another structure of this formula, a measured one (COD 2211529) in space group C2/c, lies 24 meV per atom below the crystal."]}, "run_times": {"this_property": ["r²SCAN single point with band energies, 6 runs (20 atoms, 54 k-points): from 9 s (bands at 46 k-points) to 49 s (bands at 320 k-points) on 16 vCPUs (Intel Xeon), summing to 2.3 min.", "BoltzTraP2, band interpolation and Boltzmann transport (20 atoms, 6 bands, 643 irreducible k-points): 35 s on 4 vCPUs (AMD EPYC).", "Together these used 40 vCPU-minutes."]}}